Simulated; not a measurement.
{"formula": "Sr2Ge", "space_group": "Pnma", "property": "surface energy and band edges", "of": {"face": "(1 0 0)", "termination": "Sr, with Sr at 1.37 Å beneath it as cut"}, "method": {"name": "r²SCAN on a slab, with HSE06 for the band edges that are marked so", "program": "dft", "known_error": "In our tests on ten faces, ionisation energies were on average 0.4 eV off in HSE06 and 0.8 in r²SCAN, and up to 1.1 and 1.7 too low (MgO), and seven faces' affinities 0.3 and 0.4 eV off on average, and up to 0.9 and 1.2; the surface energy is untested."}, "notes": ["The band edges are the crystal's own, and leave out the face's states in the gap.", "The cut isn't flat, but goes round some atoms.", "The Sr–Sr pairs were taken for bonds by their distances alone. Here those atoms are at most weakly bonded to each other, so those pairs are better read as contacts.", "The slab is bare and stoichiometric. A learned potential (PET-OMat) chose its cut and starting positions, from which r²SCAN relaxed it, with its middle held. A reconstruction may have been missed."], "caution": "Some of these results are doubtful; see the notes after them.", "values": {"surface_energy_J_per_m2": 0.7, "ionisation_energy_eV": 2.29, "electron_affinity_eV": 1.62, "ionisation_energy_hse06_eV": 2.34, "electron_affinity_hse06_eV": 1.52, "gap_at_face_eV": 0.22, "empty_surface_states_below_conduction_bottom_eV": 0.45, "tensile_surface_stress_averaged_over_directions_N_per_m": 0.7, "outer_atoms_move_out_from_slab_middle_A": {"Sr": -0.57}}, "structure": {"cell": {"a": 8.161, "b": 5.166, "c": 9.586}, "sites": [["Sr", "4c", 0.018, 0.25, 0.1737], ["Sr", "4c", 0.1502, 0.25, 0.5793], ["Ge", "4c", 0.2533, 0.25, 0.8994]], "relaxed_in": "r²SCAN", "starting_structure": "a measured one from the Crystallography Open Database", "slab": {"atoms": 36, "thickness_A": 24.5, "surface_cell": {"a": 5.17, "b": 9.59, "gamma": 90.0}}}, "ground_state": {"method": "r²SCAN", "program": "dft", "energy_above_hull_meV_per_atom": 0, "magnetic_order": "none"}, "notes_on_the_results": {"notes": ["Relaxing moves Sr atoms by up to 1.2 Å, so the values are of a face that has rearranged, and may no longer end as it was cut.", "The cut breaks 16.2 Sr–Sr (3.85 to 4.04 Å) and 8.1 Sr–Ge (3.24 to 3.26 Å) bonds per nm², besides 8.1 Sr–Ge (3.85 Å) contacts, for the two new faces together.", "Another cut of this face gives 0.62 J/m².", "The remaining notes are on the crystal's structure and ground state.", "At its size, the gap in r²SCAN is typically 20 to 40% too narrow, by our tests, and can be under half the real one."]}, "run_times": {"this_property": ["The learned potential PET-OMat, first guess at the structure, which DFT may not use (12 atoms): 10 s on 4 vCPUs (AMD EPYC).", "The learned potential PET-OMat, screening and relaxations of candidate slabs, 3 runs (at most 128 atoms): from 60 s (1 face) to 5.3 min (13 faces) on 16 vCPUs (AMD EPYC), summing to 7.5 min.", "r²SCAN relaxation in a fixed cell, 12 runs (cell with vacuum): from 15 s (24 atoms, 21 k-points, 2 steps) to 79 s (36 atoms, 21 k-points, 5 steps) on 16 vCPUs (AMD EPYC), summing to 7.8 min.", "r²SCAN single point, 13 runs: from 14 s (24 atoms, 18 k-points, cell with vacuum) to 2.5 min (36 atoms, 55 k-points, cell with vacuum) on 16 vCPUs (AMD EPYC), summing to 9.8 min.", "r²SCAN single point, 8 runs: from 16 s (12 atoms, 90 k-points) to 51 s (24 atoms, 8 k-points, cell with vacuum) on 4 vCPUs (AMD EPYC), summing to 3.8 min.", "r²SCAN single point with band energies, 4 runs (36 atoms, cell with vacuum): from 43 s (18 k-points, bands at 18 k-points) to 77 s (24 k-points, bands at 22 k-points) on 16 vCPUs (AMD EPYC), summing to 3.8 min.", "r²SCAN single point with band energies (12 atoms, 54 k-points, bands at 1 k-point): 11 s on 4 vCPUs (AMD EPYC).", "HSE06 single point with band energies (12 atoms, 54 k-points, bands at 3 k-points): 28 s on 32 vCPUs (AMD EPYC).", "HSE06 single point, 5 runs (24 atoms, 8 k-points, cell with vacuum): 9.4 to 19 min each on 16 vCPUs (AMD EPYC), summing to 65 min.", "Together these used 25 vCPU-hours.", "These runs were for 5 cuts of its faces together."]}}